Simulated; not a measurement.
{"formula": "TeO2", "space_group": "P4_12_12", "property": "relaxed structure and ground state", "method": {"name": "AM05", "program": "VASP 6.6.1", "in_general": "The crystal is relaxed with density functional theory in VASP, a plane-wave PAW code, using AM05, a GGA functional, with spin. DFT starts from a learned potential's guess (PET-MAD or PET-OMat) where that lies near the starting structure, and from the starting structure too where the guess goes far. A few collinear magnetic orders are tried wherever a moment survives, and the relaxation keeps the starting symmetry unless such an order lowers it. All this is at 0 K, for perfectly ordered crystals, without zero-point energy, spin–orbit coupling, a Hubbard U or long-range dispersion forces. VASP gives the energies, forces and stresses, and our own optimiser moves the atoms and the cell, with the stress corrected for the finite cutoff."}, "structure": {"cell": {"a": 4.893, "c": 7.526}, "sites": [["Te", "4a", 0.027, 0.027, 0], ["O", "8b", 0.1444, 0.2532, 0.1912]], "relaxed_in": "AM05", "starting_structure": "a measured one from the Crystallography Open Database", "before_relaxation": {"space_group": "P4_12_12", "cell": {"a": 4.808, "c": 7.612}, "sites": [["Te", "4a", 0.0268, 0.0268, 0], ["O", "8b", 0.1386, 0.2576, 0.1862]]}}, "values": {"volume_Å3_per_atom": 15.02, "density_g_per_cm3": 5.88, "band_gap_eV": 2.87, "least_direct_gap_eV": 2.95, "magnetic_order": "none"}, "measured": ["Measured at an unlisted temperature: a = 4.808 Å and c = 7.612 Å (Journal of Physics C 21, 4611, 1988; COD 1530871). The relaxed volume is 2.4% larger. In the measured cell, the relaxed fractional coordinates put every atom within 0.06 Å of its measured place."], "notes_on_the_results": {"notes": ["Relaxed TeO₂: space group P4_12_12, 12 atoms in the primitive cell, 15.02 Å³ per atom, 5.88 g/cm³", "Neighbours: Te has 4 O (2 at 1.90 and 2 at 2.14 Å, the nearest two 103° apart). O has 2 Te at 1.90 and 2.14 Å (138° apart).", "Elemental O couldn't be calculated in AM05, so there is no formation energy.", "Magnetism: no moments survive from a start with parallel spins.", "Band gap (AM05): 2.87 eV, indirect, from a point near k = (0.3, 0, 0.1) to a point near k = (0.25, 0.25, 0). The least direct gap is 2.95 eV, at a point near k = (0.24, 0.24, 0). Here k is in the reciprocal axes of the conventional cell."]}, "run_times": {"this_calculation": ["VASP, AM05 single point, 2 runs (12 atoms): 21 s (36 k-points, spin-polarised, light settings) and 21 s (108 k-points) on 16 vCPUs (AMD EPYC).", "The learned potential PET-OMat, finite-difference Hessian to precondition DFT's relaxation (12 atoms): 8 s on 4 vCPUs (AMD EPYC).", "VASP, AM05 relaxation (12 atoms, 36 k-points, 4 steps): 4.2 min on 16 vCPUs (Intel Xeon).", "VASP, AM05 single point with band energies (12 atoms, 75 k-points, bands at 119 k-points): 62 s on 16 vCPUs (Intel Xeon).", "Together these used 95 vCPU-minutes."]}}